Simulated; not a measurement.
{"formula": "AgScSnS4", "space_group": "Imma", "property": "large polarons", "method": {"name": "r²SCAN, by Fröhlich's model and Feynman's solution of it, from the band masses, the Born charges and the vibrations at Γ", "program": "dft", "known_error": "In our tests on six simple semiconductors and halides, the electrons' coupling lay within 20% of the value that follows from measurements in five (listed by Devreese, arXiv:cond-mat/0004497) and was half of it in CuCl (whose measured phonon we took from memory), and holes, edges of d or f bands and compounds of Pb, Bi or Po weren't tested."}, "notes": ["Spin–orbit coupling is left out. Where an edge is made of the levels of Sn, other than s levels, it can change that carrier's mass severalfold, and the other values change with the mass.", "Masses are in electron masses, at the polar phonons' energy from each band edge, and α is the Fröhlich coupling. The model leaves out short-range forces, which can trap a carrier whatever its α.", "Here k is in the reciprocal vectors of the cell that is given.", "The remaining notes are on the crystal's structure and ground state.", "r²SCAN puts Cu's and Ag's filled d levels too high, so such a compound's gap is typically 0.6 to 1.1 eV too narrow, and can close."], "caution": "Some of these results are doubtful; see the notes after them.", "values": {"electron_frohlich_coupling": 0.484, "electron_polaron_binding_meV": 18, "electron_polaron_mass_m_e": 0.24, "hole_frohlich_coupling": 0.908, "hole_polaron_binding_meV": 34, "hole_polaron_mass_m_e": 0.89, "mean_longitudinal_polar_phonon_meV": 37}, "structure": {"cell": {"a": 7.577, "b": 7.634, "c": 10.777}, "sites": [["Ag", "4e", 0, 0.25, 0.6343], ["Sc", "4c", 0.25, 0.25, 0.25], ["Sn", "4a", 0, 0, 0], ["S", "8h", 0, 0.0203, 0.2373], ["S", "8i", 0.2323, 0.25, 0.0065]], "relaxed_in": "r²SCAN", "starting_structure": "a calculated one from the Alexandria database"}, "ground_state": {"method": "r²SCAN", "program": "dft", "energy_above_hull_meV_per_atom": 0, "magnetic_order": "none"}, "notes_on_the_results": {"notes": ["ε∞ is 8.24 and ε₀ is 14.9, and 1/ε∞ − 1/ε₀, as a mean over directions, is 0.0543. The longitudinal polar modes that screen most lie between 35 and 44 meV.", "Electrons, at Γ: the conductivity mass is 0.22, and α uses ⟨√m⟩² = 0.21. Summed over the polar modes, α is 0.48, and with a mean phonon of 37 meV the length √(ħ/2mω) is 22.0 Å. The polaron is bound by 18.1 meV, and its mass is 0.24.", "Holes, at a point near k = (0.23, 0, 0): the conductivity mass is 0.72, and α uses ⟨√m⟩² = 0.78. Summed over the polar modes, α is 0.91, and with a mean phonon of 37 meV the length √(ħ/2mω) is 11.5 Å. The polaron is bound by 34.4 meV, and its mass is 0.89. With the band's anisotropy, the coupling adds to the polaron's mass, to first order, as α = 1.16 would in a round band. By direction and band, the masses run from about 0.29 to 2.1 or more, so one mass stands for them only roughly. At Γ the valence bands are within 0.02 eV of this edge, which a parabola with that conductivity mass wouldn't be, so the holes' values are rough.", "Each band within 0.12 eV of an edge is calculated out to 0.4 Å⁻¹ from it, and interpolated smoothly between the calculated directions. The conductivity mass is from the carriers' mean squared speed in those bands, by Boltzmann's weights. Their kT is set to two fifths of the phonons' energy, so that a parabolic band's current would be carried at that energy.", "For the coupling and the range of masses, a band is taken as a parabola in each direction, which understates α and the polaron's mass where it flattens further out. Where it doesn't reach the phonons' energy, the parabola is fitted where it comes nearest to that, and is rough. In the coupling, a split-off band counts by its Boltzmann factor at 300 K, or is left out if it's over 0.04 eV away and flat in some direction. A polaron's mass is the conductivity mass times the factor that Feynman's whole solution gives for the ellipsoid that best fits its band.", "With so narrow a calculated gap, ε∞ and a light band's mass can be far off, and the polarons' values with them."]}, "run_times": {"this_property": ["r²SCAN DFPT Γ-point phonons, permittivity and Born charges with their ground state (14 atoms, 5×5×5 k-mesh, further k-points of its own for the field's response): 2.0 min on 16 vCPUs (AMD EPYC).", "r²SCAN single point with band energies, 2 runs (14 atoms, 72 k-points): 7 s (bands at 56 k-points) and 13 s (bands at 99 k-points) on 16 vCPUs (AMD EPYC).", "r²SCAN single point with band energies, 2 runs (14 atoms, 72 k-points): 13 s (bands at 1 k-point) and 16 s (bands at 10 k-points) on 4 vCPUs.", "r²SCAN single point with band energies (14 atoms, 72 k-points, bands at 169 k-points): 44 s on 4 vCPUs (Intel Xeon).", "Together these used 42 vCPU-minutes."]}}